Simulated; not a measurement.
{"formula": "CaAg2Al5", "space_group": "Immm", "property": "electric field gradients and quadrupole couplings", "method": {"name": "r²SCAN", "program": "dft", "known_error": "In our tests on 74 crystals, 83 quadrupole couplings of various elements lay typically 10% from the measured ones, and within 25% four times in five, though small ones can be far off."}, "notes": ["The gradients are for atoms at rest. Vzz is the tensor's principal value of largest size. A coupling is the size of eQVzz/h, for the isotope's tabulated quadrupole moment Q (Stone, IAEA, INDC(NDS)-0833, 2021). A site's number counts its element's sites in the structure's order."], "caution": "Some of these results are doubtful; see the notes after them.", "values": {"sites": {"Ca": {"Vzz_1e21_V_per_m2": 2.12, "asymmetry": 0.17, "isotope": "43Ca", "quadrupole_coupling_size_MHz": 2.09, "highest_NQR_line_MHz": 0.447}, "Ag": {"Vzz_1e21_V_per_m2": 1.96, "asymmetry": 0.76}, "Al1": {"Vzz_1e21_V_per_m2": -1.35, "asymmetry": 0.08, "Vzz_axis": "along c (towards a neighbouring Ag)", "isotope": "27Al", "quadrupole_coupling_size_MHz": 4.8, "highest_NQR_line_MHz": 1.44}, "Al2": {"Vzz_1e21_V_per_m2": -1.61, "asymmetry": 0.07, "Vzz_axis": "along b (towards a neighbouring Al)", "isotope": "27Al", "quadrupole_coupling_size_MHz": 5.71, "highest_NQR_line_MHz": 1.71}}}, "structure": {"cell": {"a": 4.075, "b": 7.523, "c": 9.971}, "sites": [["Ca", "2a", 0, 0, 0], ["Ag", "4j", 0.5, 0, 0.2434], ["Al", "2d", 0.5, 0, 0.5], ["Al", "8l", 0, 0.185, 0.3576]], "relaxed_in": "r²SCAN", "starting_structure": "a calculated one from the Open Quantum Materials Database"}, "ground_state": {"method": "r²SCAN", "program": "dft", "energy_above_hull_meV_per_atom": 34, "magnetic_order": "none"}, "notes_on_the_results": {"notes": ["By Löwdin's projections, Al1's p orbital along the axis of Vzz holds 0.87 electrons, and the two across it 0.74 each on average; Al2's p orbital along the axis of Vzz holds 0.86 electrons, and the two across it 0.74 each on average. These counts move charge from anions to cations, so they compare only between sites with like neighbours, and to about 0.03 electron. In our tests an imbalance of under 0.2 electron followed the gradient poorly.", "At Ca and Ag, a coarser mesh of k-points may change the gradient by up to a quarter, or by 0.04 × 10²¹ V/m² where it is small."]}, "run_times": {"this_property": ["r²SCAN single point with electric field gradients, 2 runs (8 atoms): 8 s (1,536 k-points) and 11 s (2,880 k-points) on 16 vCPUs (AMD EPYC).", "r²SCAN single point (8 atoms, 576 k-points): 16 s on 4 vCPUs (AMD EPYC).", "Together these used 6.1 vCPU-minutes."]}}